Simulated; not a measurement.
{"title": "A matched pair for the selective deposition of Mo: Mo(cht)(CO)₃, with BuSH as the inhibitor, on Mo(110) and on Si₃N₄", "precursor": "Mo(cht)(CO)₃ [tricarbonyl(cycloheptatriene)molybdenum]", "inhibitor": "BuSH [butanethiol]", "co-reactant": "H₂ [hydrogen]", "series": ["Selective deposition: each precursor, after BuSH [butanethiol], on two surfaces. The first is bare Mo(110), and the second is amorphous Si₃N₄ with 4.3 NH₂ and 4.3 NH per nm²", "Selective deposition: Mo(cht)(CO)₃ [tricarbonyl(cycloheptatriene)molybdenum], after each inhibitor, on two surfaces. The first is bare Mo(110), and the second is amorphous Si₃N₄ with 4.3 NH₂ and 4.3 NH per nm²"], "method": "Plane-wave PAW DFT, on periodic slabs. Learned potentials quenched any glass and proposed the poses and paths, and r²SCAN+rVV10 refined the lowest, so it gives the structures, bond lengths and charges. The other functionals' energies are single points on those structures, with hybrids only where the slab has a gap. A lower pose or path may exist, and only a few sorts of first reaction were searched. On a layer those were up to three sorts at what is left of the surface, and one attack on the inhibitor.", "known_errors": "Such calculations failed our test of whether they predict a measured selectivity. A kinetic rule, which we fixed beforehand, turned their energies into a call of growth on one surface, on the other, or with no selectivity. It was right for 22 of 50 published cases (44%), where always saying “no selectivity” is right for 25. Of the 25 selective cases it got 6 and had 3 backwards, and it called 9 of the other 25 selective. Where all the functionals agreed it was right for 19 of 38. On 24 further cases it got 11, as does that same guess. This tests the slabs, the energies and that rule together, and says nothing of any one energy's accuracy. The simpler comparisons of rates that are given here weren't tested themselves, and neither they nor the methods' agreement should be read as a forecast of whether or where a film grows. Each surface is one small, ideal patch, which is taken to stay as it is. A rate is that of the most reactive site that was found, however scarce, so a face with few such sites can seem as reactive as one with many. Steps, grain boundaries, dirt, later reactions, the precursor's decomposition in the gas and the growth of nuclei are left out, so a ratio of first steps' rates isn't a film's selectivity. This method's transition states missed our check against measurements: r²SCAN+rVV10 put 18 of 19, mostly of small molecules on silicon and metals, lower against the gas than experiments do, and was off by 0.38 eV on average (76% of their mean size, or 3.7 decades in a rate at 250 °C), and rev-vdW-DF2 by 0.30 eV (59%). A second check judged r²SCAN+rVV10's mean errors by pass marks that we fixed beforehand. Its measurements are mostly of small molecules, and its desorptions mostly of weakly bound ones, near 200 K. The 55 free-energy barriers to desorption from metals were 22% off, mostly too high, which passes, but is no better than guessing one value for all (rev-vdW-DF2 was 30% off, mostly too low, and misses). Without Au and Ag r²SCAN+rVV10's error is 32%, which would miss. The 31 on bare oxides and graphite were 18% off, which passes (rev-vdW-DF2 was 29% off, and misses). The 20 prefactors of desorption were 1.5 decades off, mostly too high, which only just passes, but is no better than guessing one value for all. The 16 free-energy barriers to a first reaction on metals were 26% off, mostly too low, which misses (rev-vdW-DF2 was 26% off, mostly too low, and misses). The 14 free-energy barriers to a layer's decomposition on metals were 51% off, mostly too high, which misses, and is no better than guessing one value for all (rev-vdW-DF2 was 50% off, and misses). The worst was four times too high, in a perfect layer that left its fragments no free site, and 3 more layers gave no value. The 10 chances that a precursor reacts at a collision were 4.2 decades off, too high in 8, which misses, and is no better than guessing one value for all (rev-vdW-DF2 was 4.0 decades off, too high in 8, and misses). About half of those references are our estimates from the dose that saturates a face, whereas the calculation is for its best site. The 12 chances that H₂ or CH₄ reacts at a collision with a metal were 1.6 decades off, too high in 12, which passes (rev-vdW-DF2 was 1.0 decades off, too high in 10, and passes). The 43 full layers' densities were 27% off, which misses. On metals the outcome was right for 42 of 43 molecules that react on heating, and 18 of 27 that leave whole, which misses. Another 5 of its slowest cases hadn't ended. No rate was checked for a precursor of Mo, Ru or Hf, on a native oxide, or for any precursor on a layer. The Si₃N₄ slab isn't in its lowest form. The values here count from the slab as it was prepared, unless they say otherwise.", "definitions": "Energies are electronic ones, in eV, with no zero-point term. A binding energy, a top and a reaction energy count from the surface and the molecule apart, and are negative where they lie lower. A reaction's top is its highest saddle, or what stands in for one, and its products may lie higher still. Its barrier is that top above the whole molecule's bound state, as it's given. No barrier was searched between that state and the gas or a path's start, so the desorption barrier is taken as the binding's size. A reaction's values are those of the site where its path was followed, and its product may lie lower at another. A table of the fastest reaction's rates takes each method's own fastest at each temperature. But on a layer each reaction's way in from the gas was followed too, and gives the top where it's the harder step. A layer's loss counts from the intact layer, with any co-reactant apart. It's that of one of the better-held molecules, so a weaker one may go sooner, and the last ones later. A method that has no value for it is given r²SCAN+rVV10's in the fates. Those and the uptakes are a freshly dosed layer's, before any co-reactant. A star marks what is bound to the surface, and ·H a molecule or ligand that has taken up a hydrogen.", "rates": {"about": "Rates are by transition-state theory, from each named method's energies on r²SCAN+rVV10's structures, with a value for each temperature. The spread is the range of the methods' logarithms. rev-vdW-DF2 and optB88-vdW are close kin, so their agreement shows little. Gases are ideal, with their translation, rigid rotation, symmetry number and spin. Calculated vibrations are r²SCAN+rVV10's harmonic ones, of the whole molecule and of the surface's light atoms that it engages. A small imaginary one counts as real, and any under 50 cm⁻¹ is raised to that. Estimated vibrations come from a rule of ours, which turns a gas's rigid motions into soft vibrations and is fitted to calculated ones, so their prefactors are only typical ones. On 919 calculated states, most of them outside that fit, it misses the free energy's thermal part by 12% on average (about 13-fold in a rate at 280 °C), and by far more with bulky ligands, so it's shifted to match a like calculated state where there is one. For a bulky precursor that is bonded or reacting on an insulator's layer, that shift instead comes from fits of ours to how tightly its structure is held, made on about 4,000 calculated states. With each face left out in turn, they miss those states' thermal part by 5% on average (about threefold in a rate at 250 °C). They're less sure in the most crowded states, and at a top that is no saddle. On a conductor's layer the same fits are used, and are less sure, since they were made on insulators. They're corrected there by half of their mean miss on the clean face, for that precursor or else for others. Every site is taken to cover 0.2 nm², to match the calculated one, to ignore its neighbours and to trap each molecule that strikes it while it's empty. Desorption follows from that by detailed balance. “At once” marks a constant over kT/h, about 10¹³ s⁻¹, where this theory fails and no spread is given. A reaction's rate is how fast an unreacted site is converted for good, if that were its only reaction. A product can fall back until its by-product leaves, or until a further step uses it up, which is assumed to take a second. Only the time that a site spends unreacted is counted, so a rate can exceed that step's. A layer's group that leaves as a molecule counts as lost only once it's in the gas. An H atom that splits off an arriving molecule on a metal is assumed not to return. The rate includes the wait for a molecule, so it can't exceed the collisions, and methods that all reach that limit may still differ on the barrier. Tunnelling, other conformers and a weakly bound molecule's free gliding are left out, so the spread isn't the whole error. These are single steps on an ideal face, and not rates of growth.", "celsius": [150, 250, 350], "pressures_Pa": {"precursor": 10, "inhibitor": 100, "co-reactant": 100}}, "surfaces": {"Mo(110)": {"is": "bare Mo(110)", "work_function_eV": {"r²SCAN+rVV10": 4.74}}, "Si₃N₄": {"is": "amorphous Si₃N₄ with 4.3 NH₂ and 4.3 NH per nm²", "note": "This is one patch of 1.2 nm² of one glass, whose sites differ from each other and from other patches'. Its top has tetrahedra that share an edge, which may be unusually reactive.", "slab's_band_edges_from_the_vacuum_eV": {"r²SCAN+rVV10": {"highest_filled": -4.53, "lowest_empty": -0.76}, "HSE06-D3(BJ)": {"highest_filled": -5.15, "lowest_empty": -0.75}}}}, "precursor_on_the_clean_surfaces": {"Mo(110)": {"cell": "1.12 nm², 64 atoms before the gas, 3×3 k-points and 540 eV", "doubts": ["Some of these results are doubtful; see the notes after them."], "whole_molecule": {"held_by": "4 bonds between its Mo and the face's Mo, 10 bonds between its C and the face's Mo and 4 bonds between its O and the face's Mo", "shortest_distances_Å": {"its Mo to the face's Mo": 2.72, "its C to the face's Mo": 2.2, "its O to the face's Mo": 2.12}, "its_most_stretched_bond": "Mo–C, by 48%", "bader_charge_of_the_bound_molecule_e": -2.9, "binding_energy_eV": {"r²SCAN+rVV10": -5.95, "rev-vdW-DF2": -5.33, "optB88-vdW": -4.95, "spread": "1.00 eV (17%)"}, "vibrations": "calculated", "desorption": {"log10_prefactor_per_second_at_250_C": 20.7, "log10_rate_constant_per_second": {"r²SCAN+rVV10": [-52.1, -38.1, -28.7], "rev-vdW-DF2": [-44.7, -32.1, -23.7], "optB88-vdW": [-40.2, -28.5, -20.6], "spread": [11.9, 9.6, 8.1]}}}, "fastest_reaction_by_r²SCAN+rVV10_at_250_C": {"equation": "Mo(cht)(CO)₃ → Mo(cht)(CO)₂* + CO*", "doubts": ["Some of these results are doubtful; see the notes after them."], "sort": "scission of its Mo–CO bond", "lengths_at_its_top_Å": {"Mo–C, parting": 2.58}, "bader_charge_of_the_gas's_atoms_at_its_end_e": -3.26, "reaction_energy_eV": {"r²SCAN+rVV10": -6.26, "rev-vdW-DF2": -5.57, "optB88-vdW": -5.29, "spread": "0.97 eV (15%)"}, "vibrations": "calculated", "log10_prefactor_per_second_at_250_C": 12.4, "notes_on_the_results": {"doubts": ["By r²SCAN+rVV10 at 250 °C its product mostly falls back, so its rate rests on the assumed further step, and would be higher if that is quicker, as when its parts move apart on the metal or one of them desorbs.", "One of its bonds parts where no saddle was located, so its saddle is that of another stage.", "Its reaction energy is that of a lower form of the product, to which no way was calculated."]}}, "notes_on_the_results": {"doubts": ["The bound molecule has a bond far longer than in the gas (Mo–C, by 48%), so it's only loosely called whole. Its binding, and the barriers that count from it, are those of a molecule that has already opened or partly come apart."]}}}, "inhibitor_on_the_clean_surfaces": {"Mo(110)": {"cell": "1.12 nm², 64 atoms before the gas, 3×3 k-points and 510 eV", "whole_molecule": {"held_by": "2 bonds between its S and the face's Mo", "shortest_distances_Å": {"its S to the face's Mo": 2.42}, "bader_charge_of_the_bound_molecule_e": -0.24, "binding_energy_eV": {"r²SCAN+rVV10": -2.05, "rev-vdW-DF2": -1.85, "optB88-vdW": -1.84, "spread": "0.21 eV (10%)"}, "vibrations": "calculated", "desorption": {"log10_prefactor_per_second_at_250_C": 18.1, "log10_rate_constant_per_second": {"r²SCAN+rVV10": [-5.5, -0.9, 2.1], "rev-vdW-DF2": [-3.1, 1.0, 3.7], "optB88-vdW": [-2.9, 1.1, 3.8], "spread": [2.6, 2.0, 1.7]}}}, "fastest_reaction_by_r²SCAN+rVV10_at_250_C": {"equation": "BuSH → SBu* + H*, by S–H scission", "sort": "scission of its S–H bond", "lengths_at_its_top_Å": {"S–H, parting": 1.41}, "bader_charge_of_the_gas's_atoms_at_its_end_e": -1.1, "vibrations": "calculated", "log10_prefactor_per_second_at_250_C": 12.3}, "other_reactions": [{"equation": "BuSH → C₄H₉S* + H*"}, {"equation": "BuSH → C₄H₉S* + H*, by C–H scission"}]}, "Si₃N₄": {"cell": "1.16 nm², 105 atoms before the gas, 1×1 k-points and 510 eV", "whole_molecule": {"held_by": "1 hydrogen bond between its H and the face's N and 1 hydrogen bond between its S and the face's H", "shortest_distances_Å": {"its H to the face's N": 2.03, "its S to the face's H": 2.5}, "bader_charge_of_the_bound_molecule_e": -0.04, "binding_energy_eV": {"r²SCAN+rVV10": -0.77, "rev-vdW-DF2": -0.71, "optB88-vdW": -0.87, "HSE06-D3(BJ)": -0.88, "ωB97M-V": -0.77, "spread": "0.17 eV (22%)"}, "vibrations": "calculated", "desorption": {"log10_prefactor_per_second_at_250_C": 17.4, "log10_rate_constant_per_second": {"r²SCAN+rVV10": [9.4, 10.9, 11.9], "rev-vdW-DF2": [10.1, 11.5, 12.4], "optB88-vdW": [8.2, 9.9, 11.1], "HSE06-D3(BJ)": [8.0, 9.8, 11.0], "ωB97M-V": [9.4, 10.9, 11.9], "spread": [2.1, 1.7, 1.4]}}}, "fastest_reaction_by_r²SCAN+rVV10_at_250_C": {"equation": "NH₂* + BuSH → SBu* + NH₃", "sort": "condensation of its S–H with the face's N–H group", "lengths_at_its_top_Å": {"S–H, parting": 2.42, "H–N, forming": 1.02, "Si–S, forming": 2.84}, "reaction_energy_with_the_by_product_in_the_gas_eV": {"r²SCAN+rVV10": -0.19, "rev-vdW-DF2": -0.22, "optB88-vdW": -0.29, "HSE06-D3(BJ)": -0.34, "ωB97M-V": -0.2, "spread": "0.15 eV (79%)"}, "the_same_with_the_product_settled_to_a_lower_form_which_the_rates_do_not_use_eV": {"r²SCAN+rVV10": -0.32, "rev-vdW-DF2": -0.33, "optB88-vdW": -0.42, "HSE06-D3(BJ)": -0.46, "ωB97M-V": -0.36, "spread": "0.14 eV (44%)"}, "desorption_barrier_of_the_by_product_eV": {"r²SCAN+rVV10": 0.54, "rev-vdW-DF2": 0.51, "optB88-vdW": 0.57, "HSE06-D3(BJ)": 0.56, "ωB97M-V": 0.55, "spread": "0.06 eV (11%)"}, "vibrations": "calculated", "log10_prefactor_per_second_at_250_C": 11.6}, "other_reactions": [{"equation": "BuSH → SBu* + H*, by S–H scission, opening one of the face's Si–N bonds", "notes_on_the_results": {"doubts": ["At 250 °C its product mostly falls back."]}}]}}, "inhibitor_layers": {"Mo(110)": {"form": "a layer of C₄H₉S from BuSH, held by S–Mo bonds (BuSH → C₄H₉S* + ½ H₂)", "molecules_in_the_cell": 9, "molecules_per_nm2": 5.9, "height_Å": 7.8, "bonds_to_the_face": {"S–Mo": {"for_each_molecule": 3.0, "mean_Å": 2.52}}, "share_of_the_face_hidden_from_above": 1.0, "widest_opening_from_above_Å": 0.0, "widest_opening_with_one_missing_Å": 0.5, "energy_of_adding_the_first_eV": {"r²SCAN+rVV10": -3.02, "rev-vdW-DF2": -2.81, "optB88-vdW": -2.8, "spread": "0.22 eV (7%)"}, "loss_by_heat": {"equation": "C₄H₉S* → C₄H₉* + S*", "doubts": ["Some of these results are doubtful; see the notes after them."], "reaction_energy_eV": {"r²SCAN+rVV10": -0.21, "rev-vdW-DF2": -0.24, "optB88-vdW": -0.14, "spread": "0.10 eV (48%)"}, "vibrations": "calculated and estimated", "notes_on_the_results": {"doubts": ["By r²SCAN+rVV10 at 250 °C its product mostly falls back, so its rate of crossing is an upper limit on its decomposing by this path.", "In C₄H₉S* → C₄H₉* + S* nothing was followed to the gas. Its products were reached by no joined path, and may still lie far above their lowest places. So the molecule may decompose nearly as fast as it crosses that top.", "Its reaction energy is that of a lower form of the product, to which no way was calculated.", "The layer is crowded, in that its weakest molecule gains 0.7 eV less than a lone one in r²SCAN+rVV10. Any one molecule's loss can relieve that, so a fast loss may only thin the layer."]}}, "loss_by_H₂": {"equation": "C₄H₉S* + H₂ → BuSH + H*", "doubts": ["Some of these results are doubtful; see the notes after them."], "reaction_energy_with_the_by_product_in_the_gas_eV": {"r²SCAN+rVV10": 1.88, "rev-vdW-DF2": 1.78, "optB88-vdW": 2.0, "spread": "0.22 eV (12%)"}, "vibrations": "calculated", "log10_rate_per_molecule_per_second": {"r²SCAN+rVV10": [-17.1, -10.2, -5.9], "rev-vdW-DF2": [-13.7, -7.8, -4.8], "optB88-vdW": [-15.5, -9.7, -6.6], "spread": [3.4, 2.4, 1.8]}, "notes_on_the_results": {"doubts": ["Its path passes through a minimum at -1.18 eV in r²SCAN+rVV10, and its rate includes the wait there, with another state's vibrations standing in for that minimum's.", "Its saddle is that of one stage of the reaction, and wasn't joined to the reactants and the product, so a higher one may lie on the way.", "The saddle relaxes back to a split H₂, whose energy is known only in r²SCAN+rVV10. The other methods' rates shift that by their median difference in 35 like losses on this face.", "This is of H₂'s binding. No bound state of the whole molecule was found.", "The layer is crowded, in that its weakest molecule gains 0.7 eV less than a lone one in r²SCAN+rVV10. Any one molecule's loss can relieve that, so a fast loss may only thin the layer."]}}}, "Si₃N₄": {"height_Å": 4.0, "bonds_to_the_face": {"S–Si": {"for_each_molecule": 1.0, "mean_Å": 2.16}}, "share_of_the_face_hidden_from_above": 0.75, "widest_opening_with_one_missing_Å": 5.9, "face's_protons_left_in_the_cell": {"N–H": 9}, "energy_of_adding_the_first_eV": {"r²SCAN+rVV10": -0.42, "rev-vdW-DF2": -0.42, "optB88-vdW": -0.54, "HSE06-D3(BJ)": -0.61, "ωB97M-V": -0.45, "spread": "0.19 eV (45%)"}, "notes_on_the_results": {"doubts": ["By r²SCAN+rVV10 this form wouldn't be taken up in 100 s at 100 Pa and then stay for a second, between 100 and 300 °C, so the layer may not form."]}}}, "precursor_on_a_full_layer": {"Mo(110)": {"note": "These take the layer as given, though r²SCAN+rVV10 doesn't show it to stay at 150 or 250 or 350 °C.", "cell": "1.54 nm², with 214 atoms in the slab and its layer, 2×2 k-points and a cutoff of 540 eV", "whole_molecule": {"held_by": "no bond or hydrogen bond, going by distances", "shortest_distances_Å": {"its H to an inhibitor's C": 2.73}, "height_of_its_Mo_above_the_undisturbed_layer's_highest_heavy_atom_Å": 3.7, "bader_charge_of_the_bound_molecule_e": -0.12, "binding_energy_eV": {"r²SCAN+rVV10": -0.49, "rev-vdW-DF2": -0.41, "optB88-vdW": -0.61, "spread": "0.20 eV (41%)"}, "vibrations": "estimated", "desorption": {"log10_rate_constant_per_second": {"r²SCAN+rVV10": ["at once", "at once", "at once"], "rev-vdW-DF2": ["at once", "at once", "at once"], "optB88-vdW": [12.0, "at once", "at once"]}}}}, "Si₃N₄": "It wasn't calculated, since this layer isn't shown to stay at any of these temperatures, by any of the methods."}, "precursor_on_a_layer_with_one_molecule_missing": {"Mo(110)": {"note": "These take the layer as given, though r²SCAN+rVV10 doesn't show it to stay at 150 or 250 or 350 °C.", "cell": "1.54 nm², with 200 atoms in the slab and its layer, 2×2 k-points and a cutoff of 540 eV", "whole_molecule": {"held_by": "no bond or hydrogen bond, going by distances", "shortest_distances_Å": {"its O to an inhibitor's H": 2.5}, "height_of_its_Mo_above_the_undisturbed_layer's_highest_heavy_atom_Å": 2.6, "bader_charge_of_the_bound_molecule_e": -0.19, "binding_energy_eV": {"r²SCAN+rVV10": -0.63, "rev-vdW-DF2": -0.61, "optB88-vdW": -0.91, "spread": "0.30 eV (48%)"}, "vibrations": "estimated", "desorption": {"log10_prefactor_per_second_at_250_C": 17.9, "log10_rate_constant_per_second": {"r²SCAN+rVV10": [11.7, 12.9, "at once"], "rev-vdW-DF2": [11.9, "at once", "at once"], "optB88-vdW": [8.5, 10.3, 11.5], "spread": [3.4, null, null]}}}}, "Si₃N₄": "It wasn't calculated, since this layer isn't shown to stay at any of these temperatures, by any of the methods."}, "comparison": {"about": "These are calculated steps on ideal slabs, and no forecast of whether or where a film grows, even where the methods agree. A rule that we built on such steps called 22 of 50 published cases of selective deposition rightly (44%), where always saying “no selectivity” gets 25. What follows comes from the same states as the rates above. The precursor's uptake is how often an empty site gains it for at least a second. Where the bound molecule stays that long, every collision is assumed to count, less any that a calculated saddle before that state turns back. Otherwise it's the collisions times the chance of its likeliest reaction that leaves its central atom there. It has a range where a product can fall back or carry that atom off, or where the whole molecule, if it ignored its neighbours, would fill most sites but leaves within a second, as the further step that uses that state up takes a second or no time. Where r²SCAN+rVV10 has a by-product leave within that second, its calculated exit is the further step, and gives no range. By our own criterion the inhibitor stays where a lone molecule takes the layer's form within 100 s at 100 Pa, and then can't return to the gas within a second. A form that loses an H to a metal, or an acidic one to a bare metallic nitride's N or a metal's adsorbed O (whose hop to the metal is assumed), stays instead unless it's over 0.2 eV uphill in free energy, with that H adsorbed or gone as H₂ at 0.1 Pa, and always where we lack the H's energy. The layer is then taken to be complete, unless heat removes one of its molecules, or takes one over the top of a scission on a metal (other than a β hydrogen's), within a second, which may only thin it, and the precursor then has no rate. Nor has it where a form that wouldn't last crosses such a top, or loses one of two fragments other than H, sooner than it returns to the gas. Otherwise, where no form stays the surface is taken to be clean, though a few molecules may still break there, and where only another form does, whose layer wasn't calculated, the precursor has no rate. A layer is full by our own cut-off on what a further molecule gains, and a missing molecule's site is as it was before the inhibitor came. Further bonds, cross-links and reactions of a molecule's leftover ligands are left out, and only a few sorts of loss were searched. A form that has given off a by-product is assumed not to return, though on a hydroxylated oxide it might, by taking a neighbouring OH's proton.", "the_inhibitor's_fate": {"Mo(110)": {"r²SCAN+rVV10": ["thins or decomposes", "thins or decomposes", "thins or decomposes"], "rev-vdW-DF2": ["thins or decomposes", "thins or decomposes", "thins or decomposes"], "optB88-vdW": ["thins or decomposes", "thins or decomposes", "thins or decomposes"]}, "Si₃N₄": {"r²SCAN+rVV10": ["reacts too slowly to stay", "reacts too slowly to stay", "reacts too slowly to stay"], "rev-vdW-DF2": ["reacts too slowly to stay", "reacts too slowly to stay", "reacts too slowly to stay"], "optB88-vdW": ["reacts too slowly to stay", "reacts too slowly to stay", "reacts too slowly to stay"], "HSE06-D3(BJ)": ["reacts too slowly to stay", "reacts too slowly to stay", "reacts too slowly to stay"], "ωB97M-V": ["reacts too slowly to stay", "reacts too slowly to stay", "reacts too slowly to stay"]}}, "log10_of_the_precursor's_uptake_on_Mo(110)_over_that_on_Si₃N₄": {"without the inhibitor": {"r²SCAN+rVV10": ["6.9 to 13.5", "6.8 to 12.0", "6.7 to 11.0"], "rev-vdW-DF2": ["7.5 to 15.4", "7.3 to 13.5", "7.2 to 12.2"], "optB88-vdW": ["4.8 to 12.3", "5.1 to 11.0", "5.3 to 10.1"], "spread": [3.1, 2.5, 2.1]}}, "at_250_C": {"without the inhibitor": "By r²SCAN+rVV10, on Mo(110) the precursor binds by 5.9 eV and stays, and is assumed to be taken up at every collision, which is an upper limit, as any barrier on its way in is left out. On Mo(110) its bound state already has a bond far longer than in the gas, and so is partly reacted. On Si₃N₄ the precursor is taken up by reacting (Mo(cht)(CO)₃ → Mo(cht)(CO)₂* + CO), at about 10^-8 s⁻¹, or at very roughly 10^-3 s⁻¹ if the product of another path (N–H* + Mo(cht)(CO)₃ → N–Mo(CO)₃(cht·H)*), which can fall back, is used up at once. Its calculated uptake is at least tenfold faster on Mo(110) by all 3 methods."}}, "run_times": {"about": "Measured hours of all the calculations that this pair draws on, most of which other records share. A card is a GPU.", "programs": ["dft", "dft", "PET-MAD-S 1.6.0", "dft-python", "simple-dftd3 1.7"], "r²SCAN+rVV10": {"core_hours": 2017.74, "card_hours": 0.48}, "rev-vdW-DF2": {"core_hours": 223.41}, "optB88-vdW": {"core_hours": 209.73}, "HSE06-D3(BJ)": {"core_hours": 2.22, "card_hours": 0.12}, "ωB97M-V": {"core_hours": 11.85, "card_hours": 0.23}, "searches, and other runs": {"core_hours": 797.24, "card_hours": 0.32}}}